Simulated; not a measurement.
{"formula": "AlVW2O8", "space_group": "P2/c", "property": "band gap", "method": {"name": "HSE06, without phonons or spin–orbit coupling", "program": "dft", "known_error": "In our tests on 44 magnetic insulators of 3d metals, HSE06 missed the measured gap, mostly an edge of absorption, by 0.7 eV on average, and was usually too wide."}, "notes": ["Those differ slightly, which adds to the error of any difference between the runs, and can by itself fail a check.", "Whether the gap is direct is judged in the zone of the magnetic cell, which is twice as large as the crystal's primitive cell and folds its bands.", "Spin–orbit coupling, which is left out, may change this gap.", "An atomic sphere holds only a third to three quarters of a 4d or 5d ion's spin.", "The remaining notes are on the crystal's structure and ground state.", "The gap in r²SCAN+U may be too narrow, but a U on Mo or W can also open a gap in a crystal that is really a metal.", "The magnetic orders were compared without spin–orbit coupling, which is strong on W, and can change which is lowest.", "r²SCAN+U can choose the wrong magnetic order, or give one to a crystal that really has none."], "caution": "Some of these results are doubtful; see the notes after them.", "structure": {"cell": {"a": 5.037, "b": 5.452, "c": 10.363, "beta": 118.65}, "sites": [["Al", "2e", 0, 0.1558, 0.25], ["V", "2f", 0.5, 0.8564, 0.25], ["W", "4g", 0.2582, 0.3354, 0.002], ["O", "4g", 0.2007, 0.3754, 0.6066], ["O", "4g", 0.2121, 0.1268, 0.1416], ["O", "4g", 0.2627, 0.12, 0.866], ["O", "4g", 0.297, 0.3752, 0.3792]], "relaxed_in": "r²SCAN+U (U = 1 eV on V and 3 eV on W)", "starting_structure": "a calculated one from the Materials Project"}, "values": {"band_gap_eV": 1.47, "gap_type": "direct", "least_direct_gap_eV": 1.47, "band_gap_with_spin_orbit_eV": null, "sizes_of_the_largest_moments_within_atomic_spheres_μB": {"V": 1.58, "W": 0.37}}, "ground_state": {"method": "r²SCAN+U", "program": "dft", "energy_above_hull_meV_per_atom": 38, "band_gap_eV": 1.29, "band_gap_with_spin_orbit_eV": 1.29, "magnetic_order": "antiferromagnetic"}, "notes_on_the_results": {"notes": ["HSE06 can hold up moments and open a false gap in a compound of a 4d or 5d metal that is really a metal, as many ruthenates and molybdates are.", "HSE06 with spin–orbit coupling isn't set up here for magnets. The change that the coupling makes in r²SCAN+U would leave a gap of 1.47 eV, but what it does to this partly filled shell there needn't hold in HSE06.", "The remaining notes are on the crystal's structure and ground state.", "A U works against bonds between atoms of Mo or W, and favours moments in their place: in our tests with r²SCAN, it removed the pairs of MoO₂'s measured structure, and took the real La₂Mo₂O₇ from 9 to 67 meV per atom above the hull. Here such atoms have moments and lie near enough to bond, so those moments, the structure and any gap may be false, and the crystal may seem more stable than it is."]}, "run_times": {"this_property": ["HSE06 single point with band energies (48 atoms, 16 k-points, bands at 4 k-points, spin-polarised): 86 s on 32 vCPUs (AMD EPYC).", "PBEsol+U single point, 2 runs (48 atoms, 6 k-points, spin-polarised): 15 to 22 s each on 4 vCPUs (AMD EPYC).", "PBEsol+U search for the lowest filling of the orbitals (48 atoms, 6 k-points, spin-polarised, light settings): 4.9 min on 4 vCPUs (AMD EPYC).", "HSE06 single point with band energies (48 atoms, 16 k-points, bands at 4 k-points, spin-polarised): 8.7 min on 32 vCPUs (AMD EPYC).", "Together these used 5.8 vCPU-hours."]}}